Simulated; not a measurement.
{"formula": "Cs2MgZnP2", "space_group": "Ibam", "property": "refractive index and optical absorption", "method": {"name": "r²SCAN+rVV10 by independent particles, moved to HSE06's gap, without excitons, local fields, phonons or spin–orbit coupling", "program": "dft", "known_error": "In our tests on 54 crystals with direct gaps over 1.2 eV, it missed the refractive index measured below the gap by 3% on average, while Abbe numbers were about a quarter too high, and absorption near the edge was often only half the measured."}, "notes": ["Local fields would lower the index and the absorption most for light polarised perpendicular to its layers. In our tests on four layered semiconductors, that index less the one within the layers was 0.2 to 0.6 too high, so a large birefringence may be half the real one, and a small one many times too small or of the wrong sign.", "The onsets share the error of HSE06's gap. In our tests on 150 semiconductors to which it gave 1 to 4 eV, HSE06 missed the measured gap by 0.3 eV on average, and was up to about 1 eV too narrow in ionic ones."], "caution": "Some of these results are doubtful; see the notes after them.", "values": {"refractive_index_at_long_wavelengths": 2.63, "electronic_permittivity": 6.92, "refractive_index_at_589_nm": 2.95, "refractive_index_at_589_nm_by_polarisation": {"along a": 3.0, "along b": 2.81, "along c": 3.03}, "birefringence_at_long_wavelengths": 0.123, "birefringence_at_589_nm": 0.212, "abbe_number": null, "onset_of_direct_absorption_at_1_per_μm_eV": 2.24, "onset_above_band_gap_eV": 0.76, "onset_of_direct_absorption_at_10_per_μm_eV": 2.95, "direct_absorption_at_589_nm_per_μm": 0.77, "efficiency_of_an_ideal_solar_cell_0.5_μm_thick_by_direct_absorption_percent": 15.5}, "structure": {"cell": {"a": 6.154, "b": 17.045, "c": 6.194}, "sites": [["Cs", "8j", 0.2459, 0.3237, 0], ["Mg", "4a", 0, 0, 0.25], ["Zn", "4b", 0.5, 0, 0.25], ["P", "8j", 0.2386, 0.5794, 0]], "relaxed_in": "r²SCAN+rVV10", "starting_structure": "a calculated one from the Alexandria database"}, "ground_state": {"method": "r²SCAN+rVV10", "program": "dft", "energy_above_hull_meV_per_atom": 15, "magnetic_order": "none"}, "notes_on_the_results": {"notes": ["Every transition is moved up by 0.43 eV, which makes the least direct gap 1.50 eV, as in HSE06. That is also its band gap, to within 0.02 eV.", "The transition across r²SCAN+rVV10's least direct gap, at Γ, is forbidden or nearly so: its Kane energy 2|p|²/m is under 0.01 eV. The first transition at that point whose mean Kane energy is 1 eV or more lies 1.02 eV higher.", "Direct absorption that is under 1 per μm, but can still matter in a thick piece, begins at the least direct gap of 1.50 eV.", "Some polarisation reaches 1 per μm at 2.04 eV, and at 2.81 eV all of them do, a spread of 0.77 eV. By axis, it is first reached at 2.04 eV along a, 2.81 eV along b and 2.06 eV along c.", "Up to 9 eV, the mean ε₂, smoothed by 0.1 eV, has a peak of 13 at 4.8 eV.", "Light of 589 nm lies above the direct gap, so the index there is the real part of a complex one, which we haven't tested and which can change fast with the wavelength. The mean index rises by 0.3179 from 656 to 486 nm, for an Abbe number of 6.1, which doesn't count, since the crystal absorbs at or near those wavelengths.", "Sunlight (AM1.5G) offers 29.4 mA/cm² above the band gap of 1.49 eV, of which a film 500 nm thick on a mirror, with no reflection at its front, absorbs 14.4. With only the radiative loss of a perfect absorber with that gap, a film's efficiency would be 15.5%.", "The remaining notes are on the crystal's structure and ground state.", "At its size, the gap in r²SCAN+rVV10 is typically 20 to 40% too narrow, by our tests, and can be under half the real one."]}, "run_times": {"this_property": ["HSE06 single point with band energies (12 atoms, 64 k-points, bands at 1 k-point): 31 s on 16 vCPUs (Intel Xeon).", "r²SCAN+rVV10 single point with independent-particle optics (12 atoms, 64 k-points, 109 bands, k·p interpolation between the k-points): 50 s on 4 vCPUs (AMD EPYC).", "r²SCAN+rVV10 single point with independent-particle optics (12 atoms, 64 k-points, 1 k-point for the optics, 19 empty bands): 35 s on 4 vCPUs (Intel Xeon).", "Together these used 14 vCPU-minutes."]}}